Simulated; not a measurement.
{"formula": "CsRb3Se2", "space_group": "Pmc2_1", "property": "lattice thermal conductivity", "of": {"temperature_K": 600}, "method": {"name": "the phonons' Boltzmann equation with three-phonon, four-phonon and isotope scattering, and wave-like tunnelling between branches, on forces from r²SCAN+rVV10", "program": "The DFT code, phono3py 4.13 and FourPhonon 1.3, with our own scripts for the force constants", "known_error": "In our tests near 300 K, some in PBEsol, crystals that were too anharmonic for this method or had imaginary modes came out at 0.3 to 4 times the measured value."}, "notes": ["Cs and Rb are ordered here on sites with like surroundings, over which a real sample may mix them at random. The conductivity is the ordered model's. Scattering by disorder is left out, so the disordered alloy's may be several times lower, above all where it mixes unlike masses.", "An element's sites are numbered in the order in which the structure lists them.", "Wavevectors q are in the reciprocal axes of the conventional cell.", "The remaining notes are on the crystal's structure and ground state.", "The gap in r²SCAN+rVV10 is typically 20 to 30% too narrow, by our tests."], "caution": "Some of these results are doubtful; see the notes after them.", "structure": {"cell": {"a": 5.334, "b": 10.258, "c": 8.539}, "sites": [["Cs", "2a", 0, 0.0663, 0], ["Rb", "2a", 0, 0.3259, 0.375], ["Rb", "2b", 0.5, 0.1758, 0.6795], ["Rb", "2b", 0.5, 0.4289, 0.0497], ["Se", "2a", 0, 0.362, 0.7722], ["Se", "2b", 0.5, 0.1443, 0.2797]], "relaxed_in": "r²SCAN+rVV10", "starting_structure": "a calculated one from the Alexandria database"}, "values": {"conductivity_W_per_m_K": null}, "ground_state": {"method": "r²SCAN+rVV10", "program": "dft", "energy_above_hull_meV_per_atom": 2, "magnetic_order": "none"}, "notes_on_the_results": {"notes": ["The conductivity isn't settled, since in displacements as large as thermal motion's at 600 K the cubic forces are 38.0% of the harmonic ones, and we trust force constants of the lattice at rest only up to 30%. The fitted force constants give no imaginary phonon.", "Its phonons' widths are on average 14.9% of their frequencies, where we trust this perturbation theory only up to 8%. Without four-phonon scattering, whose calculated rates are unsure once they are so high, the mean width would be 9.3%. The solution itself came to 0.31 W/(m K), as a mean over directions. That and the figures below may be far off, and count as no values. In our tests, crystals that were too anharmonic mostly came out at 0.4 to 0.9 times their measured conductivities, but CuI at 4 times. The force constants were fitted to the forces in 118 randomly displaced supercells, with Born charges found by perturbation theory with r²SCAN.", "By direction, the solution came to 0.28 W/(m K) along a, 0.36 along b and 0.28 along c.", "The heat capacity is 1.06 MJ/(m³ K). In displacements as large as classical thermal motion's, the cubic forces are 38% of the harmonic ones. The strongest bonds set that figure, which says little of a loosely held atom. Over all the modes, most of which carry little heat, the phonons' widths are on average 14.9% of their frequencies, and would be 9.3% without four-phonon scattering. Four-phonon collisions make 28% of the scattering of those that carry the heat.", "Half of the heat is carried by phonons below 24 cm⁻¹, and nine tenths below 87, in a spectrum that reaches 151. Half is carried by free paths of over 2.3 nm, in modes that hold 1.6% of the heat capacity. Half is carried by phonons that are faster than 1.2 km/s, and half by those that live longer than 1.9 ps. These medians follow whichever modes still carry the heat, so more scattering can raise them.", "By frequency, in steps of 20 cm⁻¹ from zero, the shares of the heat are 43, 25, 7, 9, 10 and 2%, with 4% above 120. By branch, counted from the lowest at each wavevector, the first 6 carry 20, 19, 22, 3, 3 and 1%, and the other 30 together 31%.", "These are the 8 modes with the largest shares of the heat on this mesh of 637 wavevectors, each with its number of equivalent wavevectors, its frequency, speed and lifetime, and their joint share: branch 3 at q = (0, 1/7, 0), ×2, 13 cm⁻¹, 2.7 km/s, 15 ps, 3.7%; branch 3 at q = (0, 1/7, 1/7), ×4, 18 cm⁻¹, 2.5 km/s, 6.8 ps, 2.8%; branch 3 at q = (0, 0, 1/7), ×2, 12 cm⁻¹, 2.1 km/s, 12 ps, 2.3%; branch 3 at q = (1/13, 0, 0), ×2, 13 cm⁻¹, 2.6 km/s, 9.2 ps, 2.1%; branch 2 at q = (0, 1/7, 0), ×2, 7 cm⁻¹, 1.4 km/s, 30 ps, 2.1%; branch 1 at q = (0, 0, 1/7), ×2, 8 cm⁻¹, 1.4 km/s, 23 ps, 1.8%; branch 1 at q = (1/13, 0, 1/7), ×4, 8 cm⁻¹, 1.0 km/s, 22 ps, 1.6%; branch 1 at q = (1/13, 1/7, 0), ×4, 9 cm⁻¹, 1.3 km/s, 16 ps, 1.6%. The modes nearest Γ also stand for the longer waves that the mesh misses, so their shares, and those of the lowest frequencies, depend on the mesh. The four-phonon rates are sampled at random, so the lifetime and share of a mode that is scattered mostly that way can be far off.", "It would be 20% higher without four-phonon scattering, the same with one isotope of each element, and the same by relaxation times, which treat every collision as resisting the flow. Tunnelling between modes gives 54% of it, or 0.17 W/(m K), which is left out of the shares of the heat above. Our own correction for the longest sound waves, which phono3py's mesh samples poorly, gives 5% of the conductivity. In grains of 100 nm, whose walls scatter every phonon, it is 0.30 W/(m K), or 97% as much. That includes 0.17 W/(m K) of tunnelling, which was calculated again with the walls' scattering added to the modes' widths. Of the heat in those grains, tunnelling aside, half is carried below 26 cm⁻¹ and nine tenths below 88, and the lowest three branches carry 59%. With tunnelling, the conductivity within such a grain is 0.28 W/(m K) along a, 0.34 along b and 0.27 along c. Tunnelling isn't calculated again for the mean values without four-phonon scattering and with one isotope of each element, but is held at 0.17 W/(m K).", "By the fitted force constants, the lowest optical mode at Γ is 34 cm⁻¹, moving the atoms mostly along a, with 55% of its kinetic energy on Rb (28% on Rb3 and 20% on Rb2), 34% on Se (27% on Se1) and 12% on Cs; and the lowest mode of the waves that double the cell, at q = (0, 1/2, 0), is 17 cm⁻¹, moving the atoms mostly along a, with 39% of its kinetic energy on Rb (21% on Rb2), 32% on Cs and 30% on Se (18% on Se1 and 12% on Se2). Under 40 cm⁻¹ the fit can be off by tens of cm⁻¹, and can hide a weak instability. A mode can be low because its atoms are heavy, so these shares needn't show which atom is held most loosely.", "At 600 K its phonons are strongly damped. Heat then also shifts their frequencies, which is left out, and can change the value by a third or more.", "A separate calculation of its harmonic spectrum, by frozen waves, found no imaginary mode at its own wavevectors."]}, "run_times": {"this_property": ["Drawing of randomly displaced supercells: 2 s on 4 vCPUs (Intel Xeon).", "r²SCAN+rVV10 single point, 122 runs: from 7 s (36 atoms, 6 k-points) to 67 s (60 atoms, 9 k-points) on 16 vCPUs, summing to 46 min.", "r²SCAN DFPT permittivity and Born charges with their ground state (12 atoms, 36 k-points, further k-points of its own for the field's response): 19 s on 16 vCPUs (Intel Xeon).", "phono3py and FourPhonon, phonon Boltzmann transport with three-phonon scattering and randomly sampled four-phonon processes, after a fit of force constants to given forces (12 atoms, 637 three-phonon q-points): 3.0 min on 16 vCPUs (AMD EPYC).", "Together these used 13 vCPU-hours."]}}